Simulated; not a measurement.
{"formula": "TlLaGeS4", "space_group": "P2_1/m", "property": "Bader charges", "method": {"name": "r²SCAN+rVV10, with Bader's analysis of the density", "program": "our DFT code", "known_error": "In our tests on over 100 crystals, our DFT code's and VASP's mean charges of an element differed by 0.01 e in the median, and by about 0.3 e at most, in perchlorates, where our DFT code's match a calculation with all the electrons."}, "notes": ["Sites are numbered by element in the order of the structure's list, and are given only where an element's atoms differ by 0.05 e or more.", "A Bader charge is not an oxidation state: in a salt it's usually smaller, and in an alloy it also counts how the atoms share the space.", "Our own script averages the atoms' charges, and gives any maximum of the density on a bond between two like atoms of a non-metal or metalloid to those atoms.", "The values leave out spin–orbit coupling.", "The remaining notes are on the crystal's structure and ground state.", "The gap in r²SCAN+rVV10 is typically 20 to 30% too narrow, by our tests."], "values": {"mean_charges_e": {"Tl": 0.7, "La": 1.95, "Ge": 1.38, "S": -1.01}, "charges_of_unlike_sites_e": {"S1": -1.06, "S2": -0.97, "S3": -1.0}, "mean_basin_volumes_Å3": {"Tl": 30.1, "La": 21.0, "Ge": 12.1, "S": 29.3}}, "structure": {"cell": {"a": 6.663, "b": 6.61, "c": 8.598, "beta": 107.6}, "sites": [["Tl", "2e", 0.2347, 0.25, 0.4331], ["La", "2e", 0.2623, 0.25, 0.9426], ["Ge", "2e", 0.713, 0.25, 0.8089], ["S", "2e", 0.9032, 0.25, 0.0716], ["S", "2e", 0.909, 0.25, 0.6462], ["S", "4f", 0.5054, 0.0092, 0.2285]], "relaxed_in": "r²SCAN+rVV10", "starting_structure": "a calculated one from the Alexandria database"}, "ground_state": {"method": "r²SCAN+rVV10", "program": "our DFT code", "energy_above_hull_meV_per_atom": 0, "magnetic_order": "none"}, "run_times": {"this_property": ["Our DFT code, r²SCAN+rVV10 single point with Bader charges (14 atoms, 120 k-points): 16 s on 16 vCPUs (Intel Xeon)."]}}